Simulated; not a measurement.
{"formula": "ZnS", "space_group": "P3m1", "property": "relaxed structure and formation energy", "method": {"name": "r²SCAN", "program": "dft", "known_error": "On compounds other than oxides and halides in our tests, it missed measured formation enthalpies by 0.06 eV per atom and volumes by 1.6% on average. Its competing phases and elements may have used any of our builds. Put on one zero, their energies agreed within 0.13 meV per atom in nine of ten, but about one magnetic run in fifty ended in another state."}, "notes": ["A learned potential took the relaxation's first steps, and DFT finished it. No distortion of lower symmetry was looked for, except any that an order of spins or orbitals brings, so the crystal may be unstable against one.", "The hull is built from a list of measured and predicted phases of these elements, in the same method. Most of those were relaxed by a learned potential and then loosely by DFT, which in a few left the potential's cell as it was.", "A label such as Zn1 counts that element's sites, in the structure's order.", "The formation energy is relative to hcp Zn and orthorhombic S₈.", "The gap in r²SCAN is typically 20 to 30% too narrow, by our tests."], "values": {"formation_energy_eV_per_atom": -0.981, "energy_above_hull_meV_per_atom": 0, "cohesive_energy_eV_per_atom": 3.19, "band_gap_eV": 2.71, "gap_is_direct": true, "least_direct_gap_eV": 2.71, "density_g_per_cm3": 4.13, "volume_Å3_per_atom": 19.58, "magnetic_order": "none", "dimensions_of_bonding": 3, "is_polar": true, "nearest_neighbours_Å": {"Zn–S": 2.33}, "neighbours": {"Zn1, Zn2, Zn3, Zn4, Zn5, Zn6, Zn7, Zn8, Zn9, Zn10, Zn11, Zn12, Zn13, Zn14, Zn15, Zn16, Zn17, Zn18, Zn19, Zn20, Zn21, Zn22, Zn23 and Zn24": "4 S at 2.33 to 2.34 Å [ZnS₄ tetrahedron]", "S1, S2, S3, S4, S5, S6, S7, S8, S9, S10, S11, S12, S13, S14, S15, S16, S17, S18, S19, S20, S21, S22, S23 and S24": "4 Zn at 2.33 to 2.34 Å"}, "shortest_distances_of_other_pairs_Å": {"Zn–Zn": 3.81}, "lowest_mixture_of_other_formulas": [{"formula": "ZnS2", "space_group": "Pa-3", "share_of_atoms": 0.75, "formation_energy_eV_per_atom": -0.51, "structure_is_from": "the Materials Project"}, {"formula": "Zn", "share_of_atoms": 0.25}], "energy_above_that_mixture_meV_per_atom": -599}, "measured": ["Measured on ZnS (β, F-43m): band gap 3.54 eV (300 K).", "Measured on ZnS (sphalerite, F-43m): band gap 3.6 eV.", "Measured on ZnS (phase not stated): band gap 3.8 eV (n-type).", "Measured on ZnS (β, F-43m): band gap 3.6 eV (0 K).", "Measured on ZnS (β, zincblende, F-43m): band gap 3.84 eV.", "Measured on ZnS (zinc blende, F-43m): cohesive energy 609 kJ/mol.", "Measured on ZnS (zincblende, F-43m): cohesive energy 3.11 eV per atom.", "Measured on ZnS (phase not stated): cohesive energy 3.16 eV per atom.", "Measured on ZnS (wurtzite, P63mc): density 4.1 g/cm³ (synthetic).", "Measured on ZnS (α, wurtzite, P63mc): density 4.08 g/cm³.", "Measured on ZnS (wurtzite, P63mc): density 4 g/cm³.", "Measured on ZnS (sphalerite, F-43m): formation enthalpy -206 kJ/mol (298 K).", "Measured on ZnS (phase not stated): formation enthalpy -205.98 kJ/mol (298.15 K).", "Measured on ZnS (P63mc): volume 19.81 Å³/atom (diffraction).", "Measured on ZnS (4-layer polytype, P63mc): volume 19.81 Å³/atom (diffraction).", "Measured on ZnS (10-layer polytype, P63mc): volume 19.76 Å³/atom (diffraction)."], "structure": {"cell": {"a": 3.811, "c": 74.723}, "sites": [["Zn", "1a", 0, 0, 0], ["Zn", "1a", 0, 0, 0.0834], ["Zn", "1a", 0, 0, 0.2083], ["Zn", "1a", 0, 0, 0.2918], ["Zn", "1a", 0, 0, 0.4167], ["Zn", "1a", 0, 0, 0.5001], ["Zn", "1a", 0, 0, 0.6251], ["Zn", "1a", 0, 0, 0.75], ["Zn", "1a", 0, 0, 0.875], ["Zn", "1b", "1/3", "2/3", 0.0417], ["Zn", "1b", "1/3", "2/3", 0.1667], ["Zn", "1b", "1/3", "2/3", 0.3334], ["Zn", "1b", "1/3", "2/3", 0.4584], ["Zn", "1b", "1/3", "2/3", 0.5834], ["Zn", "1b", "1/3", "2/3", 0.7083], ["Zn", "1b", "1/3", "2/3", 0.7918], ["Zn", "1b", "1/3", "2/3", 0.9167], ["Zn", "1c", "2/3", "1/3", 0.1251], ["Zn", "1c", "2/3", "1/3", 0.25], ["Zn", "1c", "2/3", "1/3", 0.375], ["Zn", "1c", "2/3", "1/3", 0.5418], ["Zn", "1c", "2/3", "1/3", 0.6667], ["Zn", "1c", "2/3", "1/3", 0.8334], ["Zn", "1c", "2/3", "1/3", 0.9584], ["S", "1a", 0, 0, 0.0312], ["S", "1a", 0, 0, 0.1146], ["S", "1a", 0, 0, 0.2396], ["S", "1a", 0, 0, 0.323], ["S", "1a", 0, 0, 0.4479], ["S", "1a", 0, 0, 0.5313], ["S", "1a", 0, 0, 0.6563], ["S", "1a", 0, 0, 0.7813], ["S", "1a", 0, 0, 0.9063], ["S", "1b", "1/3", "2/3", 0.073], ["S", "1b", "1/3", "2/3", 0.1979], ["S", "1b", "1/3", "2/3", 0.3646], ["S", "1b", "1/3", "2/3", 0.4897], ["S", "1b", "1/3", "2/3", 0.6146], ["S", "1b", "1/3", "2/3", 0.7396], ["S", "1b", "1/3", "2/3", 0.823], ["S", "1b", "1/3", "2/3", 0.9479], ["S", "1c", "2/3", "1/3", 0.1563], ["S", "1c", "2/3", "1/3", 0.2813], ["S", "1c", "2/3", "1/3", 0.4063], ["S", "1c", "2/3", "1/3", 0.573], ["S", "1c", "2/3", "1/3", 0.6979], ["S", "1c", "2/3", "1/3", 0.8646], ["S", "1c", "2/3", "1/3", 0.9896]], "relaxed_in": "r²SCAN", "before_relaxation": {"source": "a calculated one from the Materials Project", "space_group": "P3m1", "cell": {"a": 3.808, "c": 74.723}, "sites": [["Zn", "1a", 0, 0, 0], ["Zn", "1a", 0, 0, 0.0834], ["Zn", "1a", 0, 0, 0.2083], ["Zn", "1a", 0, 0, 0.2917], ["Zn", "1a", 0, 0, 0.4167], ["Zn", "1a", 0, 0, 0.5001], ["Zn", "1a", 0, 0, 0.625], ["Zn", "1a", 0, 0, 0.75], ["Zn", "1a", 0, 0, 0.875], ["Zn", "1b", "1/3", "2/3", 0.0417], ["Zn", "1b", "1/3", "2/3", 0.1667], ["Zn", "1b", "1/3", "2/3", 0.3334], ["Zn", "1b", "1/3", "2/3", 0.4584], ["Zn", "1b", "1/3", "2/3", 0.5834], ["Zn", "1b", "1/3", "2/3", 0.7083], ["Zn", "1b", "1/3", "2/3", 0.7917], ["Zn", "1b", "1/3", "2/3", 0.9167], ["Zn", "1c", "2/3", "1/3", 0.125], ["Zn", "1c", "2/3", "1/3", 0.25], ["Zn", "1c", "2/3", "1/3", 0.375], ["Zn", "1c", "2/3", "1/3", 0.5417], ["Zn", "1c", "2/3", "1/3", 0.6667], ["Zn", "1c", "2/3", "1/3", 0.8333], ["Zn", "1c", "2/3", "1/3", 0.9583], ["S", "1a", 0, 0, 0.0312], ["S", "1a", 0, 0, 0.1146], ["S", "1a", 0, 0, 0.2395], ["S", "1a", 0, 0, 0.3229], ["S", "1a", 0, 0, 0.4479], ["S", "1a", 0, 0, 0.5313], ["S", "1a", 0, 0, 0.6563], ["S", "1a", 0, 0, 0.7813], ["S", "1a", 0, 0, 0.9062], ["S", "1b", "1/3", "2/3", 0.0729], ["S", "1b", "1/3", "2/3", 0.1979], ["S", "1b", "1/3", "2/3", 0.3646], ["S", "1b", "1/3", "2/3", 0.4896], ["S", "1b", "1/3", "2/3", 0.6146], ["S", "1b", "1/3", "2/3", 0.7395], ["S", "1b", "1/3", "2/3", 0.8229], ["S", "1b", "1/3", "2/3", 0.9479], ["S", "1c", "2/3", "1/3", 0.1562], ["S", "1c", "2/3", "1/3", 0.2813], ["S", "1c", "2/3", "1/3", 0.4062], ["S", "1c", "2/3", "1/3", 0.5729], ["S", "1c", "2/3", "1/3", 0.6979], ["S", "1c", "2/3", "1/3", 0.8646], ["S", "1c", "2/3", "1/3", 0.9896]]}}, "notes_on_the_results": {"notes": ["Through its 4 S, each Zn shares corners with 12 Zn (Zn–S–Zn 109 to 110°).", "Another structure of this formula, a measured one (COD 9000107) in space group F-43m, lies 1 meV per atom below the crystal, which counts as a tie, and has nearly the same volume.", "No moments survive from a start with parallel spins.", "The band gap is direct, at Γ."]}, "run_times": {"relaxation_and_ground_state": ["The learned potential PET-MAD, first guess at the structure, which DFT may not use (48 atoms): 16 s on 4 vCPUs (AMD EPYC).", "r²SCAN single point, 2 runs (48 atoms): 21 s (100 k-points) and 30 s (36 k-points, spin-polarised) on 16 vCPUs.", "r²SCAN relaxation (48 atoms, 36 k-points, 3 steps): 42 s on 16 vCPUs (Intel Xeon).", "r²SCAN single point with band energies, 2 runs (48 atoms, 36 k-points): 22 s (bands at 28 k-points) and 26 s (bands at 8 k-points) on 16 vCPUs.", "Together these used 39 vCPU-minutes."]}}